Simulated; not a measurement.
{"material": "amorphous Si₀.₇Ho₀.₃O₁.₈₅ on GaN", "family": "amorphous insulators on GaN and silicon carbide", "design": {"channel": "GaN", "host": "Si", "guest": "Ho", "share": 0.3, "nitrogen": 0}, "what": "one periodic stack of amorphous Si₀.₇Ho₀.₃O₁.₈₅ and GaN(0001), with two interfaces", "formula": "Ga120Ho12H18N120O83Si28", "method": "Quenched from the melt with the learned potential PET-MAD, and partly relaxed in r²SCAN (our DFT code) with the channel's inner planes held. The barriers use this stack's line-up, HSE06 edges for the channel, and dielectric-dependent PBE0 edges for the vibrating glass. The channel is two mirrored halves, whose backs are capped with hydrogen and face each other across a gap.", "check_against_measurements": {"summary": "Barriers for holes were compared with 18 photoemission values from three groups, mostly of simple oxides on GaN. A change of insulator within one group's values was 0.63 eV off, against 1.03 eV for predicting no change, but among the metal oxides alone it was hardly better than predicting no change. Barriers for electrons failed the same check (1.6 eV off, no better than no change), and oxynitrides, the interface's own dipole and the other properties are unchecked.", "properties": {"barrier for holes": {"bar": "missed, with an error in a change of 0.63 eV, where 0.5 was allowed and predicting no change gives 1.03", "least_change_taken_as_resolved": "0.65 eV"}}, "failed": {"barrier for electrons": "an error in a change of 1.63 eV, against a bar of 0.50 and 1.60 for predicting no change"}}, "known_limit": "Against 12 measured cases on GaN and SiC, ten of this method's conduction edges were within about 0.8 eV, as often high as low. MgO's was about 3 eV too low, and that of an oxide of Al and Ti 1.5 eV too high. So a change in the barrier for electrons between insulators was no better than predicting none. Where our DFT code holds a lanthanide's 4f shell in the core, it uses pslibrary's PAW files with an added f projector. That projector was set by agreement with VASP, so a repeat in VASP isn't wholly independent.", "caveats": ["The learned potential treated Ho as Y. DFT has Ho with its 4f shell in the core, so the edges leave out any 4f levels.", "By our own rule, a cell is partly crystallised if its cations' strongest Bragg peak is over half a perfect crystal's. Glassy ones have 0.15 to 0.4 of it, and some lie between.", "The hybrid's gaps of these glasses can miss those of real films by about 2 eV either way. Silica's is 9.9 eV against a measured 8.9 (Afanas'ev and Stesmans, 2000), and MgO's barriers on GaN are 2.3 eV for holes and 0.1 for electrons, against a measured 1.2 and 2.8 (Supardan and colleagues, 2019)."], "against_photoemission": "This very pair wasn't compared. In the check's SiO₂ on GaN, the barrier for holes is within 0.1 eV of the median of 2 series of measurements (whose values span 1.2 eV). This design may miss by another amount.", "quench_ps": 13.8, "partly_crystallised": false, "strongest_bragg_peak_of_the_cations": 0.186, "barriers_ev": {"electrons": 3.315, "holes": 1.558}, "r2scan_gap_at_one_k_point_ev": 2.1, "largest_force_left_ev_angstrom": 0.115, "structure_from_learned_potential": {"lattice_angstrom": [[9.567, 5.524, 0.0], [-9.567, 5.524, 0.0], [0.0, 0.0, 47.325]], "sites_fractional": [["Ga", 0.9979, 0.4935, 0.5925], ["Ga", 0.1611, 0.8265, 0.5934], ["Ga", 0.9993, 0.9983, 0.5927], ["Ga", 0.1635, 0.3305, 0.5936], ["Ga", 0.3342, 0.6694, 0.5909], ["Ga", 0.3285, 0.1543, 0.595], ["Ga", 0.4987, 0.4963, 0.5864], ["Ga", 0.6663, 0.8318, 0.5923], ["Ga", 0.5024, 0.9984, 0.5916], ["Ga", 0.6682, 0.326, 0.5954], ["Ga", 0.8297, 0.6619, 0.5899], ["Ga", 0.8326, 0.1629, 0.5937], ["N", 0.1642, 0.6616, 0.5788], ["N", 0.3314, 0.9909, 0.5795], ["N", 0.17, 0.167, 0.5801], ["N", 0.3329, 0.4995, 0.5795], ["N", 0.5016, 0.8332, 0.5778], ["N", 0.4981, 0.3267, 0.5818], ["N", 0.6639, 0.6641, 0.5783], ["N", 0.8322, 0.997, 0.5793], ["N", 0.6662, 0.1634, 0.5786], ["N", 0.8286, 0.4915, 0.5788], ["N", 0.9985, 0.832, 0.5786], ["N", 0.9977, 0.3284, 0.5792], ["Ga", 0.1657, 0.6663, 0.5379], ["Ga", 0.3329, 0.9981, 0.5383], ["Ga", 0.1674, 0.1669, 0.5386], ["Ga", 0.3316, 0.4998, 0.5374], ["Ga", 0.5006, 0.8341, 0.5373], ["Ga", 0.5001, 0.3301, 0.5383], ["Ga", 0.6676, 0.6681, 0.5368], ["Ga", 0.8334, 0.0003, 0.5382], ["Ga", 0.6672, 0.1664, 0.538], ["Ga", 0.8326, 0.4976, 0.538], ["Ga", 0.0008, 0.8341, 0.5378], ["Ga", 0.9991, 0.3326, 0.5382], ["N", 0.0, 0.5, 0.5245], ["N", 0.1667, 0.8333, 0.5245], ["N", 0.0, 0.0, 0.5245], ["N", 0.1667, 0.3333, 0.5245], ["N", 0.3333, 0.6667, 0.5245], ["N", 0.3333, 0.1667, 0.5245], ["N", 0.5, 0.5, 0.5245], ["N", 0.6667, 0.8333, 0.5245], ["N", 0.5, 0.0, 0.5245], ["N", 0.6667, 0.3333, 0.5245], ["N", 0.8333, 0.6667, 0.5245], ["N", 0.8333, 0.1667, 0.5245], ["Ga", 0.0, 0.5, 0.4831], ["Ga", 0.1667, 0.8333, 0.4831], ["Ga", 0.0, 0.0, 0.4831], ["Ga", 0.1667, 0.3333, 0.4831], ["Ga", 0.3333, 0.6667, 0.4831], ["Ga", 0.3333, 0.1667, 0.4831], ["Ga", 0.5, 0.5, 0.4831], ["Ga", 0.6667, 0.8333, 0.4831], ["Ga", 0.5, 0.0, 0.4831], ["Ga", 0.6667, 0.3333, 0.4831], ["Ga", 0.8333, 0.6667, 0.4831], ["Ga", 0.8333, 0.1667, 0.4831], ["N", 0.1667, 0.6667, 0.4696], ["N", 0.3333, 1.0, 0.4696], ["N", 0.1667, 0.1667, 0.4696], ["N", 0.3333, 0.5, 0.4696], ["N", 0.5, 0.8333, 0.4696], ["N", 0.5, 0.3333, 0.4696], ["N", 0.6667, 0.6667, 0.4696], ["N", 0.8333, 1.0, 0.4696], ["N", 0.6667, 0.1667, 0.4696], ["N", 0.8333, 0.5, 0.4696], ["N", 0.0, 0.8333, 0.4696], ["N", 1.0, 0.3333, 0.4696], ["Ga", 0.1667, 0.6667, 0.4282], ["Ga", 0.3333, 1.0, 0.4282], ["Ga", 0.1667, 0.1667, 0.4282], ["Ga", 0.3333, 0.5, 0.4282], ["Ga", 0.5, 0.8333, 0.4282], ["Ga", 0.5, 0.3333, 0.4282], ["Ga", 0.6667, 0.6667, 0.4282], ["Ga", 0.8333, 1.0, 0.4282], ["Ga", 0.6667, 0.1667, 0.4282], ["Ga", 0.8333, 0.5, 0.4282], ["Ga", 0.0, 0.8333, 0.4282], ["Ga", 1.0, 0.3333, 0.4282], ["N", 0.0, 0.5, 0.4147], ["N", 0.1667, 0.8333, 0.4147], ["N", 0.0, 0.0, 0.4147], ["N", 0.1667, 0.3333, 0.4147], ["N", 0.3333, 0.6667, 0.4147], ["N", 0.3333, 0.1667, 0.4147], ["N", 0.5, 0.5, 0.4147], ["N", 0.6667, 0.8333, 0.4147], ["N", 0.5, 0.0, 0.4147], ["N", 0.6667, 0.3333, 0.4147], ["N", 0.8333, 0.6667, 0.4147], ["N", 0.8333, 0.1667, 0.4147], ["Ga", 0.0, 0.5, 0.3734], ["Ga", 0.1667, 0.8333, 0.3734], ["Ga", 0.0, 0.0, 0.3734], ["Ga", 0.1667, 0.3333, 0.3734], ["Ga", 0.3333, 0.6667, 0.3734], ["Ga", 0.3333, 0.1667, 0.3734], ["Ga", 0.5, 0.5, 0.3734], ["Ga", 0.6667, 0.8333, 0.3734], ["Ga", 0.5, 0.0, 0.3734], ["Ga", 0.6667, 0.3333, 0.3734], ["Ga", 0.8333, 0.6667, 0.3734], ["Ga", 0.8333, 0.1667, 0.3734], ["N", 0.1667, 0.6667, 0.3598], ["N", 0.3333, 1.0, 0.3598], ["N", 0.1667, 0.1667, 0.3598], ["N", 0.3333, 0.5, 0.3598], ["N", 0.5, 0.8333, 0.3598], ["N", 0.5, 0.3333, 0.3598], ["N", 0.6667, 0.6667, 0.3598], ["N", 0.8333, 1.0, 0.3598], ["N", 0.6667, 0.1667, 0.3598], ["N", 0.8333, 0.5, 0.3598], ["N", 0.0, 0.8333, 0.3598], ["N", 1.0, 0.3333, 0.3598], ["H", 0.3333, 1.0, 0.3383], ["H", 0.1667, 0.1667, 0.3383], ["H", 0.3333, 0.5, 0.3383], ["H", 0.5, 0.8333, 0.3383], ["H", 0.6667, 0.6667, 0.3383], ["H", 0.6667, 0.1667, 0.3383], ["H", 0.8333, 0.5, 0.3383], ["H", 0.0, 0.8333, 0.3383], ["H", 1.0, 0.3333, 0.3383], ["Ga", 0.0003, 0.5007, 0.007], ["Ga", 0.1696, 0.8346, 0.0], ["Ga", 0.0027, 0.0016, 0.9986], ["Ga", 0.1705, 0.3317, 0.9987], ["Ga", 0.3291, 0.6638, 0.9987], ["Ga", 0.3339, 0.1678, 0.9997], ["Ga", 0.504, 0.5026, 0.9989], ["Ga", 0.6659, 0.8377, 0.9976], ["Ga", 0.502, 0.0019, 0.0018], ["Ga", 0.667, 0.3332, 0.9998], ["Ga", 0.835, 0.671, 0.0039], ["Ga", 0.8338, 0.167, 0.9989], ["N", 0.1662, 0.668, 0.0148], ["N", 0.3341, 0.0014, 0.0134], ["N", 0.1676, 0.1656, 0.0141], ["N", 0.3351, 0.5003, 0.0122], ["N", 0.4954, 0.83, 0.0131], ["N", 0.4995, 0.3332, 0.0134], ["N", 0.6667, 0.6731, 0.0139], ["N", 0.8363, 0.001, 0.0127], ["N", 0.6694, 0.1701, 0.0143], ["N", 0.8336, 0.5002, 0.0151], ["N", 0.0051, 0.8374, 0.0136], ["N", 0.0027, 0.3335, 0.0125], ["Ga", 0.1685, 0.6685, 0.0558], ["Ga", 0.3337, 0.0009, 0.0548], ["Ga", 0.1668, 0.1661, 0.0547], ["Ga", 0.3339, 0.4999, 0.0539], ["Ga", 0.4998, 0.8324, 0.0544], ["Ga", 0.4996, 0.3333, 0.0544], ["Ga", 0.6653, 0.6679, 0.0548], ["Ga", 0.8337, 0.9993, 0.054], ["Ga", 0.6675, 0.1676, 0.055], ["Ga", 0.8318, 0.4993, 0.0562], ["Ga", 0.0016, 0.8352, 0.0549], ["Ga", 0.0003, 0.331, 0.055], ["N", 0.0, 0.5, 0.0684], ["N", 0.1667, 0.8333, 0.0684], ["N", 0.0, 0.0, 0.0684], ["N", 0.1667, 0.3333, 0.0684], ["N", 0.3333, 0.6667, 0.0684], ["N", 0.3333, 0.1667, 0.0684], ["N", 0.5, 0.5, 0.0684], ["N", 0.6667, 0.8333, 0.0684], ["N", 0.5, 0.0, 0.0684], ["N", 0.6667, 0.3333, 0.0684], ["N", 0.8333, 0.6667, 0.0684], ["N", 0.8333, 0.1667, 0.0684], ["Ga", 0.0, 0.5, 0.1098], ["Ga", 0.1667, 0.8333, 0.1098], ["Ga", 0.0, 0.0, 0.1098], ["Ga", 0.1667, 0.3333, 0.1098], ["Ga", 0.3333, 0.6667, 0.1098], ["Ga", 0.3333, 0.1667, 0.1098], ["Ga", 0.5, 0.5, 0.1098], ["Ga", 0.6667, 0.8333, 0.1098], ["Ga", 0.5, 0.0, 0.1098], ["Ga", 0.6667, 0.3333, 0.1098], ["Ga", 0.8333, 0.6667, 0.1098], ["Ga", 0.8333, 0.1667, 0.1098], ["N", 0.1667, 0.6667, 0.1233], ["N", 0.3333, 1.0, 0.1233], ["N", 0.1667, 0.1667, 0.1233], ["N", 0.3333, 0.5, 0.1233], ["N", 0.5, 0.8333, 0.1233], ["N", 0.5, 0.3333, 0.1233], ["N", 0.6667, 0.6667, 0.1233], ["N", 0.8333, 1.0, 0.1233], ["N", 0.6667, 0.1667, 0.1233], ["N", 0.8333, 0.5, 0.1233], ["N", 0.0, 0.8333, 0.1233], ["N", 1.0, 0.3333, 0.1233], ["Ga", 0.1667, 0.6667, 0.1646], ["Ga", 0.3333, 1.0, 0.1646], ["Ga", 0.1667, 0.1667, 0.1646], ["Ga", 0.3333, 0.5, 0.1646], ["Ga", 0.5, 0.8333, 0.1646], ["Ga", 0.5, 0.3333, 0.1646], ["Ga", 0.6667, 0.6667, 0.1646], ["Ga", 0.8333, 1.0, 0.1646], ["Ga", 0.6667, 0.1667, 0.1646], ["Ga", 0.8333, 0.5, 0.1646], ["Ga", 0.0, 0.8333, 0.1646], ["Ga", 1.0, 0.3333, 0.1646], ["N", 0.0, 0.5, 0.1782], ["N", 0.1667, 0.8333, 0.1782], ["N", 0.0, 0.0, 0.1782], ["N", 0.1667, 0.3333, 0.1782], ["N", 0.3333, 0.6667, 0.1782], ["N", 0.3333, 0.1667, 0.1782], ["N", 0.5, 0.5, 0.1782], ["N", 0.6667, 0.8333, 0.1782], ["N", 0.5, 0.0, 0.1782], ["N", 0.6667, 0.3333, 0.1782], ["N", 0.8333, 0.6667, 0.1782], ["N", 0.8333, 0.1667, 0.1782], ["Ga", 0.0, 0.5, 0.2195], ["Ga", 0.1667, 0.8333, 0.2195], ["Ga", 0.0, 0.0, 0.2195], ["Ga", 0.1667, 0.3333, 0.2195], ["Ga", 0.3333, 0.6667, 0.2195], ["Ga", 0.3333, 0.1667, 0.2195], ["Ga", 0.5, 0.5, 0.2195], ["Ga", 0.6667, 0.8333, 0.2195], ["Ga", 0.5, 0.0, 0.2195], ["Ga", 0.6667, 0.3333, 0.2195], ["Ga", 0.8333, 0.6667, 0.2195], ["Ga", 0.8333, 0.1667, 0.2195], ["N", 0.1667, 0.6667, 0.233], ["N", 0.3333, 1.0, 0.233], ["N", 0.1667, 0.1667, 0.233], ["N", 0.3333, 0.5, 0.233], ["N", 0.5, 0.8333, 0.233], ["N", 0.5, 0.3333, 0.233], ["N", 0.6667, 0.6667, 0.233], ["N", 0.8333, 1.0, 0.233], ["N", 0.6667, 0.1667, 0.233], ["N", 0.8333, 0.5, 0.233], ["N", 0.0, 0.8333, 0.233], ["N", 1.0, 0.3333, 0.233], ["H", 0.3333, 1.0, 0.2546], ["H", 0.1667, 0.1667, 0.2546], ["H", 0.3333, 0.5, 0.2546], ["H", 0.5, 0.8333, 0.2546], ["H", 0.6667, 0.6667, 0.2546], ["H", 0.6667, 0.1667, 0.2546], ["H", 0.8333, 0.5, 0.2546], ["H", 0.0, 0.8333, 0.2546], ["H", 1.0, 0.3333, 0.2546], ["O", 0.2146, 0.6783, 0.8724], ["O", 0.6965, 0.1368, 0.8262], ["Ho", 0.686, 0.9837, 0.7886], ["Ho", 0.2175, 0.527, 0.7305], ["O", 0.313, 0.1538, 0.9596], ["O", 0.5448, 0.9957, 0.6329], ["O", 0.7191, 0.5266, 0.8425], ["O", 0.7358, 0.5588, 0.9195], ["Si", 0.504, 0.7625, 0.7444], ["Ho", 0.1814, 0.8007, 0.79], ["O", 0.3099, 0.3279, 0.6647], ["O", 0.8097, 0.179, 0.7664], ["O", 0.1249, 0.6438, 0.7102], ["O", 0.3818, 0.2241, 0.7691], ["O", 0.6545, 0.3532, 0.8009], ["Si", 0.1511, 0.0493, 0.892], ["O", 0.0654, 0.6253, 0.9249], ["O", 0.8161, 0.1651, 0.632], ["Si", 0.8911, 0.826, 0.865], ["O", 0.2771, 0.934, 0.8249], ["Si", 0.6651, 0.0214, 0.9491], ["O", 0.5103, 0.5475, 0.8746], ["Si", 0.6695, 0.5053, 0.8106], ["O", 0.3392, 0.8118, 0.92], ["O", 0.5241, 0.0232, 0.9632], ["O", 0.886, 0.9, 0.6779], ["Si", 0.0143, 0.0373, 0.6632], ["O", 0.5429, 0.4616, 0.6914], ["O", 0.6397, 0.0408, 0.9163], ["O", 0.3129, 0.0878, 0.6306], ["O", 0.4975, 0.1773, 0.8412], ["O", 0.934, 0.8227, 0.8325], ["O", 0.4936, 0.6368, 0.7239], ["Si", 0.9563, 0.6429, 0.6398], ["O", 0.5615, 0.4646, 0.7453], ["Si", 0.4573, 0.6097, 0.8057], ["O", 0.162, 0.3792, 0.6299], ["Si", 0.975, 0.633, 0.708], ["Si", 0.1448, 0.5234, 0.8011], ["O", 0.5306, 0.22, 0.8996], ["Si", 0.6891, 0.5184, 0.9518], ["O", 0.6755, 0.1444, 0.6812], ["Si", 0.2932, 0.048, 0.6633], ["O", 0.0393, 0.1918, 0.6726], ["O", 0.5198, 0.5031, 0.804], ["O", 0.0816, 0.6011, 0.8204], ["Ho", 0.7851, 0.2735, 0.7244], ["O", 0.3572, 0.7231, 0.6288], ["Ho", 0.4734, 0.9644, 0.7062], ["O", 0.4754, 0.8114, 0.6761], ["O", 0.8035, 0.8884, 0.7943], ["O", 0.1673, 0.2912, 0.9615], ["Ho", 0.6238, 0.4361, 0.8832], ["O", 0.9234, 0.9662, 0.7306], ["O", 0.6557, 0.8773, 0.9602], ["Ho", 0.6676, 0.1587, 0.878], ["Ho", 0.1128, 0.0393, 0.7517], ["Ho", 0.9755, 0.7591, 0.9287], ["O", 0.9955, 0.7854, 0.7174], ["Si", 0.3949, 0.3584, 0.7514], ["O", 0.1805, 0.613, 0.7719], ["Si", 0.566, 0.7029, 0.8648], ["O", 0.6299, 0.8072, 0.6302], ["O", 0.5148, 0.0885, 0.7885], ["O", 0.1928, 0.4749, 0.6818], ["O", 0.9289, 0.7204, 0.8817], ["O", 0.6825, 0.375, 0.9623], ["Ho", 0.2081, 0.68, 0.6656], ["Si", 0.1703, 0.1586, 0.9486], ["Si", 0.9815, 0.2598, 0.7683], ["O", 0.6477, 0.2725, 0.6329], ["O", 0.2923, 0.5393, 0.8129], ["Si", 0.1701, 0.3436, 0.6625], ["O", 0.4041, 0.9592, 0.8744], ["Si", 0.5921, 0.5669, 0.7182], ["O", 0.1824, 0.821, 0.961], ["O", 0.3093, 0.4314, 0.7601], ["O", 0.9888, 0.5184, 0.6309], ["Si", 0.4007, 0.311, 0.6892], ["O", 0.5498, 0.1575, 0.7356], ["O", 0.8497, 0.4888, 0.7197], ["O", 0.5434, 0.722, 0.8306], ["O", 0.3056, 0.9157, 0.6745], ["O", 0.5492, 0.519, 0.9615], ["O", 0.293, 0.9715, 0.7552], ["O", 0.9931, 0.978, 0.8799], ["O", 0.1502, 0.0331, 0.6758], ["Si", 0.8853, 0.8418, 0.7096], ["O", 0.0365, 0.0076, 0.9595], ["Si", 0.3496, 0.0348, 0.8508], ["O", 0.0526, 0.1664, 0.772], ["Si", 0.4384, 0.1146, 0.7612], ["O", 0.7359, 0.8014, 0.8694], ["O", 0.7882, 0.6358, 0.7922], ["Si", 0.8811, 0.8029, 0.7998], ["O", 0.0017, 0.0209, 0.63], ["O", 0.8066, 0.1546, 0.9611], ["O", 0.7413, 0.6963, 0.7132], ["O", 0.0249, 0.8594, 0.7814], ["O", 0.821, 0.6411, 0.628], ["Ho", 0.991, 0.5726, 0.8646], ["Si", 0.6811, 0.1578, 0.6467], ["O", 0.0274, 0.3633, 0.7958], ["Si", 0.3558, 0.794, 0.8854], ["O", 0.3693, 0.7664, 0.733], ["Si", 0.5113, 0.8323, 0.6433], ["O", 0.495, 0.7847, 0.8802], ["O", 0.0101, 0.3425, 0.7378], ["O", 0.4213, 0.1796, 0.6812], ["O", 0.6252, 0.9228, 0.7421], ["O", 0.1764, 0.9427, 0.911], ["O", 0.2636, 0.6283, 0.9622], ["O", 0.1787, 0.1737, 0.914], ["O", 0.3229, 0.2772, 0.7204], ["O", 0.2599, 0.097, 0.8656], ["Ho", 0.4065, 0.0535, 0.9279], ["O", 0.1089, 0.7809, 0.6312], ["Si", 0.2105, 0.709, 0.9421], ["Si", 0.6022, 0.1992, 0.8143], ["O", 0.8313, 0.6576, 0.9656], ["O", 0.9639, 0.6398, 0.6734], ["O", 0.5012, 0.7214, 0.7783], ["O", 0.8089, 0.3752, 0.8755]]}, "structure_after_r2scan": {"lattice_angstrom": [[9.567, 5.524, 0.0], [-9.567, 5.524, 0.0], [0.0, 0.0, 47.325]], "sites_fractional": [["Ga", 0.9973, 0.493, 0.5925], ["Ga", 0.1611, 0.8259, 0.5938], ["Ga", 0.9987, 0.998, 0.5931], ["Ga", 0.163, 0.3304, 0.5939], ["Ga", 0.3329, 0.6686, 0.5914], ["Ga", 0.3276, 0.1536, 0.5953], ["Ga", 0.4983, 0.496, 0.587], ["Ga", 0.6654, 0.831, 0.5928], ["Ga", 0.502, 0.998, 0.5921], ["Ga", 0.6673, 0.3253, 0.5956], ["Ga", 0.8297, 0.6617, 0.5905], ["Ga", 0.832, 0.1624, 0.594], ["N", 0.1638, 0.6615, 0.5788], ["N", 0.3311, 0.9908, 0.5798], ["N", 0.1694, 0.1667, 0.5803], ["N", 0.3325, 0.4992, 0.5796], ["N", 0.5009, 0.8327, 0.578], ["N", 0.4973, 0.326, 0.5819], ["N", 0.664, 0.664, 0.5787], ["N", 0.8314, 0.9964, 0.5796], ["N", 0.6657, 0.1628, 0.5787], ["N", 0.8277, 0.4913, 0.5788], ["N", 0.9985, 0.832, 0.579], ["N", 0.9971, 0.3278, 0.5793], ["Ga", 0.1658, 0.6663, 0.538], ["Ga", 0.3329, 0.998, 0.5385], ["Ga", 0.1673, 0.1669, 0.5388], ["Ga", 0.3315, 0.4999, 0.5376], ["Ga", 0.5005, 0.8341, 0.5376], ["Ga", 0.5, 0.33, 0.5385], ["Ga", 0.6677, 0.6681, 0.5371], ["Ga", 0.8333, 0.0003, 0.5385], ["Ga", 0.667, 0.1662, 0.5382], ["Ga", 0.8324, 0.4977, 0.5382], ["Ga", 0.0008, 0.8342, 0.5381], ["Ga", 0.9989, 0.3323, 0.5384], ["N", 0.0, 0.5, 0.5245], ["N", 0.1667, 0.8333, 0.5245], ["N", 0.0, 0.0, 0.5245], ["N", 0.1667, 0.3333, 0.5245], ["N", 0.3333, 0.6667, 0.5245], ["N", 0.3333, 0.1667, 0.5245], ["N", 0.5, 0.5, 0.5245], ["N", 0.6667, 0.8333, 0.5245], ["N", 0.5, 0.0, 0.5245], ["N", 0.6667, 0.3333, 0.5245], ["N", 0.8333, 0.6667, 0.5245], ["N", 0.8333, 0.1667, 0.5245], ["Ga", 0.0, 0.5, 0.4831], ["Ga", 0.1667, 0.8333, 0.4831], ["Ga", 0.0, 0.0, 0.4831], ["Ga", 0.1667, 0.3333, 0.4831], ["Ga", 0.3333, 0.6667, 0.4831], ["Ga", 0.3333, 0.1667, 0.4831], ["Ga", 0.5, 0.5, 0.4831], ["Ga", 0.6667, 0.8333, 0.4831], ["Ga", 0.5, 0.0, 0.4831], ["Ga", 0.6667, 0.3333, 0.4831], ["Ga", 0.8333, 0.6667, 0.4831], ["Ga", 0.8333, 0.1667, 0.4831], ["N", 0.1667, 0.6667, 0.4696], ["N", 0.3333, 1.0, 0.4696], ["N", 0.1667, 0.1667, 0.4696], ["N", 0.3333, 0.5, 0.4696], ["N", 0.5, 0.8333, 0.4696], ["N", 0.5, 0.3333, 0.4696], ["N", 0.6667, 0.6667, 0.4696], ["N", 0.8333, 1.0, 0.4696], ["N", 0.6667, 0.1667, 0.4696], ["N", 0.8333, 0.5, 0.4696], ["N", 0.0, 0.8333, 0.4696], ["N", 1.0, 0.3333, 0.4696], ["Ga", 0.1667, 0.6667, 0.4282], ["Ga", 0.3333, 1.0, 0.4282], ["Ga", 0.1667, 0.1667, 0.4282], ["Ga", 0.3333, 0.5, 0.4282], ["Ga", 0.5, 0.8333, 0.4282], ["Ga", 0.5, 0.3333, 0.4282], ["Ga", 0.6667, 0.6667, 0.4282], ["Ga", 0.8333, 1.0, 0.4282], ["Ga", 0.6667, 0.1667, 0.4282], ["Ga", 0.8333, 0.5, 0.4282], ["Ga", 0.0, 0.8333, 0.4282], ["Ga", 1.0, 0.3333, 0.4282], ["N", 0.0, 0.5, 0.4147], ["N", 0.1667, 0.8333, 0.4147], ["N", 0.0, 0.0, 0.4147], ["N", 0.1667, 0.3333, 0.4147], ["N", 0.3333, 0.6667, 0.4147], ["N", 0.3333, 0.1667, 0.4147], ["N", 0.5, 0.5, 0.4147], ["N", 0.6667, 0.8333, 0.4147], ["N", 0.5, 0.0, 0.4147], ["N", 0.6667, 0.3333, 0.4147], ["N", 0.8333, 0.6667, 0.4147], ["N", 0.8333, 0.1667, 0.4147], ["Ga", 0.0, 0.5, 0.3734], ["Ga", 0.1667, 0.8333, 0.3734], ["Ga", 0.0, 0.0, 0.3734], ["Ga", 0.1667, 0.3333, 0.3734], ["Ga", 0.3333, 0.6667, 0.3734], ["Ga", 0.3333, 0.1667, 0.3734], ["Ga", 0.5, 0.5, 0.3734], ["Ga", 0.6667, 0.8333, 0.3734], ["Ga", 0.5, 0.0, 0.3734], ["Ga", 0.6667, 0.3333, 0.3734], ["Ga", 0.8333, 0.6667, 0.3734], ["Ga", 0.8333, 0.1667, 0.3734], ["N", 0.1667, 0.6667, 0.3598], ["N", 0.3333, 1.0, 0.3598], ["N", 0.1667, 0.1667, 0.3598], ["N", 0.3333, 0.5, 0.3598], ["N", 0.5, 0.8333, 0.3598], ["N", 0.5, 0.3333, 0.3598], ["N", 0.6667, 0.6667, 0.3598], ["N", 0.8333, 1.0, 0.3598], ["N", 0.6667, 0.1667, 0.3598], ["N", 0.8333, 0.5, 0.3598], ["N", 0.0, 0.8333, 0.3598], ["N", 1.0, 0.3333, 0.3598], ["H", 0.3333, 1.0, 0.3383], ["H", 0.1667, 0.1667, 0.3383], ["H", 0.3333, 0.5, 0.3383], ["H", 0.5, 0.8333, 0.3383], ["H", 0.6667, 0.6667, 0.3383], ["H", 0.6667, 0.1667, 0.3383], ["H", 0.8333, 0.5, 0.3383], ["H", 0.0, 0.8333, 0.3383], ["H", 1.0, 0.3333, 0.3383], ["Ga", 0.0009, 0.5015, 0.0066], ["Ga", 0.1694, 0.8351, 0.0], ["Ga", 0.0033, 0.0024, 0.9985], ["Ga", 0.1705, 0.3318, 0.9986], ["Ga", 0.3289, 0.6642, 0.9987], ["Ga", 0.3344, 0.168, 0.9993], ["Ga", 0.5045, 0.5031, 0.9988], ["Ga", 0.666, 0.8389, 0.9974], ["Ga", 0.5015, 0.0026, 0.0016], ["Ga", 0.6676, 0.3343, 0.9996], ["Ga", 0.8354, 0.6718, 0.0036], ["Ga", 0.8331, 0.1671, 0.9989], ["N", 0.1666, 0.6688, 0.0148], ["N", 0.3341, 0.002, 0.0134], ["N", 0.1684, 0.1661, 0.014], ["N", 0.3353, 0.5008, 0.0121], ["N", 0.4958, 0.8309, 0.013], ["N", 0.4997, 0.3336, 0.0133], ["N", 0.6672, 0.6742, 0.0137], ["N", 0.8367, 0.0016, 0.0127], ["N", 0.6692, 0.1707, 0.0143], ["N", 0.8342, 0.5012, 0.0151], ["N", 0.0051, 0.838, 0.0136], ["N", 0.0028, 0.3338, 0.0124], ["Ga", 0.1684, 0.6686, 0.0558], ["Ga", 0.3337, 0.001, 0.0546], ["Ga", 0.1669, 0.166, 0.0546], ["Ga", 0.3339, 0.5, 0.0538], ["Ga", 0.4998, 0.8326, 0.0542], ["Ga", 0.4994, 0.3331, 0.0543], ["Ga", 0.6654, 0.6682, 0.0546], ["Ga", 0.8337, 0.9994, 0.0539], ["Ga", 0.6673, 0.1677, 0.0549], ["Ga", 0.8319, 0.4994, 0.056], ["Ga", 0.0016, 0.8353, 0.0548], ["Ga", 0.0003, 0.3312, 0.0548], ["N", 0.0, 0.5, 0.0684], ["N", 0.1667, 0.8333, 0.0684], ["N", 0.0, 0.0, 0.0684], ["N", 0.1667, 0.3333, 0.0684], ["N", 0.3333, 0.6667, 0.0684], ["N", 0.3333, 0.1667, 0.0684], ["N", 0.5, 0.5, 0.0684], ["N", 0.6667, 0.8333, 0.0684], ["N", 0.5, 0.0, 0.0684], ["N", 0.6667, 0.3333, 0.0684], ["N", 0.8333, 0.6667, 0.0684], ["N", 0.8333, 0.1667, 0.0684], ["Ga", 0.0, 0.5, 0.1098], ["Ga", 0.1667, 0.8333, 0.1098], ["Ga", 0.0, 0.0, 0.1098], ["Ga", 0.1667, 0.3333, 0.1098], ["Ga", 0.3333, 0.6667, 0.1098], ["Ga", 0.3333, 0.1667, 0.1098], ["Ga", 0.5, 0.5, 0.1098], ["Ga", 0.6667, 0.8333, 0.1098], ["Ga", 0.5, 0.0, 0.1098], ["Ga", 0.6667, 0.3333, 0.1098], ["Ga", 0.8333, 0.6667, 0.1098], ["Ga", 0.8333, 0.1667, 0.1098], ["N", 0.1667, 0.6667, 0.1233], ["N", 0.3333, 1.0, 0.1233], ["N", 0.1667, 0.1667, 0.1233], ["N", 0.3333, 0.5, 0.1233], ["N", 0.5, 0.8333, 0.1233], ["N", 0.5, 0.3333, 0.1233], ["N", 0.6667, 0.6667, 0.1233], ["N", 0.8333, 1.0, 0.1233], ["N", 0.6667, 0.1667, 0.1233], ["N", 0.8333, 0.5, 0.1233], ["N", 0.0, 0.8333, 0.1233], ["N", 1.0, 0.3333, 0.1233], ["Ga", 0.1667, 0.6667, 0.1646], ["Ga", 0.3333, 1.0, 0.1646], ["Ga", 0.1667, 0.1667, 0.1646], ["Ga", 0.3333, 0.5, 0.1646], ["Ga", 0.5, 0.8333, 0.1646], ["Ga", 0.5, 0.3333, 0.1646], ["Ga", 0.6667, 0.6667, 0.1646], ["Ga", 0.8333, 1.0, 0.1646], ["Ga", 0.6667, 0.1667, 0.1646], ["Ga", 0.8333, 0.5, 0.1646], ["Ga", 0.0, 0.8333, 0.1646], ["Ga", 1.0, 0.3333, 0.1646], ["N", 0.0, 0.5, 0.1782], ["N", 0.1667, 0.8333, 0.1782], ["N", 0.0, 0.0, 0.1782], ["N", 0.1667, 0.3333, 0.1782], ["N", 0.3333, 0.6667, 0.1782], ["N", 0.3333, 0.1667, 0.1782], ["N", 0.5, 0.5, 0.1782], ["N", 0.6667, 0.8333, 0.1782], ["N", 0.5, 0.0, 0.1782], ["N", 0.6667, 0.3333, 0.1782], ["N", 0.8333, 0.6667, 0.1782], ["N", 0.8333, 0.1667, 0.1782], ["Ga", 0.0, 0.5, 0.2195], ["Ga", 0.1667, 0.8333, 0.2195], ["Ga", 0.0, 0.0, 0.2195], ["Ga", 0.1667, 0.3333, 0.2195], ["Ga", 0.3333, 0.6667, 0.2195], ["Ga", 0.3333, 0.1667, 0.2195], ["Ga", 0.5, 0.5, 0.2195], ["Ga", 0.6667, 0.8333, 0.2195], ["Ga", 0.5, 0.0, 0.2195], ["Ga", 0.6667, 0.3333, 0.2195], ["Ga", 0.8333, 0.6667, 0.2195], ["Ga", 0.8333, 0.1667, 0.2195], ["N", 0.1667, 0.6667, 0.233], ["N", 0.3333, 1.0, 0.233], ["N", 0.1667, 0.1667, 0.233], ["N", 0.3333, 0.5, 0.233], ["N", 0.5, 0.8333, 0.233], ["N", 0.5, 0.3333, 0.233], ["N", 0.6667, 0.6667, 0.233], ["N", 0.8333, 1.0, 0.233], ["N", 0.6667, 0.1667, 0.233], ["N", 0.8333, 0.5, 0.233], ["N", 0.0, 0.8333, 0.233], ["N", 1.0, 0.3333, 0.233], ["H", 0.3333, 1.0, 0.2546], ["H", 0.1667, 0.1667, 0.2546], ["H", 0.3333, 0.5, 0.2546], ["H", 0.5, 0.8333, 0.2546], ["H", 0.6667, 0.6667, 0.2546], ["H", 0.6667, 0.1667, 0.2546], ["H", 0.8333, 0.5, 0.2546], ["H", 0.0, 0.8333, 0.2546], ["H", 1.0, 0.3333, 0.2546], ["O", 0.2106, 0.6804, 0.8727], ["O", 0.6973, 0.1398, 0.8264], ["Ho", 0.688, 0.9889, 0.7886], ["Ho", 0.2199, 0.5323, 0.7309], ["O", 0.3141, 0.1531, 0.9593], ["O", 0.5432, 0.9954, 0.633], ["O", 0.7234, 0.5334, 0.8427], ["O", 0.7358, 0.56, 0.9192], ["Si", 0.5054, 0.7686, 0.7447], ["Ho", 0.1839, 0.8055, 0.7894], ["O", 0.3074, 0.329, 0.6654], ["O", 0.8144, 0.1818, 0.7666], ["O", 0.1269, 0.6468, 0.7106], ["O", 0.3857, 0.2298, 0.7695], ["O", 0.6563, 0.3582, 0.8015], ["Si", 0.1507, 0.0492, 0.8919], ["O", 0.0635, 0.6274, 0.9254], ["O", 0.8143, 0.1635, 0.6323], ["Si", 0.8907, 0.8277, 0.865], ["O", 0.2818, 0.9328, 0.8248], ["Si", 0.6631, 0.023, 0.9488], ["O", 0.5117, 0.5477, 0.8746], ["Si", 0.6724, 0.5113, 0.8108], ["O", 0.3379, 0.8137, 0.92], ["O", 0.5215, 0.0236, 0.963], ["O", 0.8846, 0.9018, 0.6779], ["Si", 0.0134, 0.04, 0.6635], ["O", 0.5402, 0.465, 0.6917], ["O", 0.6365, 0.0437, 0.9161], ["O", 0.3132, 0.0897, 0.6312], ["O", 0.4982, 0.1784, 0.8414], ["O", 0.9355, 0.8272, 0.8326], ["O", 0.4924, 0.6415, 0.7243], ["Si", 0.9581, 0.6419, 0.64], ["O", 0.5605, 0.4692, 0.7455], ["Si", 0.4596, 0.6153, 0.8059], ["O", 0.1631, 0.3814, 0.63], ["Si", 0.9747, 0.6306, 0.7082], ["Si", 0.1474, 0.5288, 0.801], ["O", 0.532, 0.2233, 0.8994], ["Si", 0.6902, 0.5196, 0.9515], ["O", 0.6723, 0.1421, 0.6814], ["Si", 0.2923, 0.0507, 0.664], ["O", 0.0376, 0.1944, 0.6729], ["O", 0.5226, 0.5089, 0.8043], ["O", 0.0824, 0.6061, 0.82], ["Ho", 0.7879, 0.2716, 0.7244], ["O", 0.3551, 0.7229, 0.6291], ["Ho", 0.4726, 0.9677, 0.7066], ["O", 0.4706, 0.8122, 0.6764], ["O", 0.8064, 0.8948, 0.7943], ["O", 0.1693, 0.2911, 0.9615], ["Ho", 0.6265, 0.4393, 0.8829], ["O", 0.928, 0.9685, 0.7304], ["O", 0.6558, 0.8796, 0.9601], ["Ho", 0.6689, 0.165, 0.878], ["Ho", 0.1156, 0.0432, 0.7515], ["Ho", 0.9745, 0.7589, 0.9283], ["O", 0.9917, 0.7819, 0.7171], ["Si", 0.3943, 0.3624, 0.7519], ["O", 0.183, 0.618, 0.7717], ["Si", 0.5653, 0.7031, 0.865], ["O", 0.6281, 0.8069, 0.6307], ["O", 0.5178, 0.0939, 0.7885], ["O", 0.1924, 0.4783, 0.682], ["O", 0.9296, 0.7226, 0.8817], ["O", 0.6848, 0.3771, 0.9622], ["Ho", 0.2101, 0.6844, 0.6666], ["Si", 0.1717, 0.1585, 0.9483], ["Si", 0.9868, 0.2639, 0.7683], ["O", 0.6477, 0.2727, 0.633], ["O", 0.2946, 0.5457, 0.813], ["Si", 0.169, 0.3465, 0.6628], ["O", 0.4039, 0.9608, 0.8749], ["Si", 0.5901, 0.5708, 0.7184], ["O", 0.1815, 0.8226, 0.9612], ["O", 0.3093, 0.436, 0.7606], ["O", 0.9864, 0.5155, 0.6306], ["Si", 0.3988, 0.3135, 0.6899], ["O", 0.5529, 0.1617, 0.7355], ["O", 0.8507, 0.4852, 0.7199], ["O", 0.5447, 0.7261, 0.831], ["O", 0.3046, 0.9187, 0.6754], ["O", 0.5502, 0.5197, 0.9615], ["O", 0.2959, 0.9774, 0.7551], ["O", 0.9919, 0.9795, 0.8801], ["O", 0.1486, 0.0352, 0.6763], ["Si", 0.8852, 0.8427, 0.7094], ["O", 0.0374, 0.0083, 0.9594], ["Si", 0.3504, 0.0349, 0.8507], ["O", 0.0576, 0.1702, 0.7718], ["Si", 0.4417, 0.1204, 0.7611], ["O", 0.7355, 0.8024, 0.8696], ["O", 0.7907, 0.6417, 0.7922], ["Si", 0.8838, 0.8089, 0.7997], ["O", 0.0042, 0.0255, 0.6302], ["O", 0.8042, 0.1556, 0.9612], ["O", 0.739, 0.7002, 0.7136], ["O", 0.0288, 0.8659, 0.7814], ["O", 0.8238, 0.6435, 0.6286], ["Ho", 0.9893, 0.5759, 0.8636], ["Si", 0.6795, 0.157, 0.647], ["O", 0.0323, 0.3678, 0.7957], ["Si", 0.3536, 0.7944, 0.8854], ["O", 0.3713, 0.7731, 0.7331], ["Si", 0.509, 0.8317, 0.6437], ["O", 0.4907, 0.7809, 0.8807], ["O", 0.0137, 0.3473, 0.738], ["O", 0.4196, 0.1822, 0.682], ["O", 0.6272, 0.9286, 0.7425], ["O", 0.1757, 0.9431, 0.9112], ["O", 0.2625, 0.6301, 0.9623], ["O", 0.1795, 0.1744, 0.9138], ["O", 0.3215, 0.2793, 0.7211], ["O", 0.258, 0.0948, 0.8653], ["Ho", 0.4078, 0.054, 0.9271], ["O", 0.1112, 0.7795, 0.6316], ["Si", 0.2095, 0.7112, 0.9422], ["Si", 0.6038, 0.2033, 0.8145], ["O", 0.8327, 0.6593, 0.9653], ["O", 0.9663, 0.636, 0.6735], ["O", 0.5031, 0.7277, 0.7786], ["O", 0.8081, 0.3805, 0.8755]]}, "definitions": "The barrier for holes is the channel's valence edge less the insulator's, and that for electrons is the insulator's conduction edge less the channel's. By our own rule, the glass's valence edge passes over one filled level for every 20 anions, which in oxides usually puts it 0.2 to 0.7 eV under the highest, and with nitrogen can put it further. Its conduction edge passes over up to as many empty levels that are spread over fewer than ten atoms.", "run_times": ["r²SCAN and HSE06 on the channel's crystal in our DFT code (4 atoms): 11 s on 16 vCPUs (Intel Xeon).", "melt, quench and vibrations of the glass with PET-MAD, 6 runs (114 atoms): 1,840 to 2,635 s each on 4 vCPUs (AMD EPYC).", "r²SCAN relaxation of the glass in our DFT code, 6 runs (114 atoms): 258 to 457 s each on 16 vCPUs (Intel Xeon).", "levels of the glass in our DFT code, once with HSE06 and twice with dielectric-dependent PBE0, 6 runs (114 atoms): 359 to 662 s each on 16 vCPUs (Intel Xeon).", "melt and quench of the insulator on the channel with PET-MAD, 10 runs (291 atoms): 705 to 2,566 s each on 16 vCPUs (AMD EPYC, Intel Xeon).", "r²SCAN relaxation of the stack in our DFT code, 10 runs (381 atoms): 443 to 1,013 s each on 16 vCPUs (Intel Xeon)."]}